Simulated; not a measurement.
{"formula": "AuSn2SeS3", "space_group": "R-3m", "property": "band gap", "method": {"name": "HSE06, without phonons or spin–orbit coupling, but for the values that name the coupling", "program": "dft"}, "notes": ["HSE06's band edges were sought on its k-mesh, at points where the ground state's bands lie at or near their edges, and where its own levels pointed to a narrower gap. So a place that symmetry doesn't fix is usually taken from those bands, and is only rough.", "The change that spin–orbit coupling makes to the gap is from HSE06 made self-consistent with it.", "Coordinates of k are in the reciprocal axes of the conventional cell."], "values": {"band_gap_eV": 0.49, "gap_type": "indirect", "valence_top_at": "near k = (0.26, 0.47, 0.44)", "conduction_bottom_at": "Γ", "least_direct_gap_eV": 1.28, "least_direct_gap_at": "Γ", "band_gap_with_spin_orbit_eV": 0.48, "least_direct_gap_with_spin_orbit_eV": 1.19}, "structure": {"cell": {"a": 7.669, "c": 20.744}, "sites": [["Au", "6c", 0, 0, 0.4275], ["Sn", "3a", 0, 0, 0], ["Sn", "9d", 0.5, 0, 0.5], ["Se", "6c", 0, 0, 0.2448], ["S", "18h", 0.1551, 0.8449, 0.0966]], "relaxed_in": "r²SCAN+rVV10", "starting_structure": "a calculated one from the Alexandria database"}, "ground_state": {"method": "r²SCAN+rVV10", "program": "dft", "energy_above_hull_meV_per_atom": 98, "band_gap_eV": 0.07, "band_gap_with_spin_orbit_eV": 0.07, "magnetic_order": "none"}, "notes_on_the_results": {"on_the_method": {"known_error": "In our tests on 27 semiconductors to which it gave under 1 eV, HSE06 missed the measured gap by 0.2 eV on average."}}, "run_times": {"this_property": ["HSE06 single point with band energies, 2 runs (14 atoms): 19 s (16 k-points, bands at 1 k-point) and 48 s (50 k-points, bands at 4 k-points) on 16 vCPUs (AMD EPYC).", "HSE06+SOC single point with band energies (14 atoms, 16 k-points, bands at 1 k-point): 82 s on 32 vCPUs (AMD EPYC).", "Together these used 62 vCPU-minutes."]}}